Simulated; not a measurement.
{"formula": "MoSb", "space_group": "P4/nmm", "property": "optical response and colour of a metal", "method": {"name": "r²SCAN+rVV10", "program": "dft", "known_error": "In our tests on 21 metals, its reflectance near 633 nm missed the measured one by 4 percentage points in the median, but by 19 to 28 in copper, TiN and AuAl₂, and in an earlier test by 38 in VN."}, "notes": ["The spectrum is that of independent particles, without local fields or spin–orbit coupling. The free electrons' damping isn't calculated, but taken as 0.1 eV. The transitions between bands are smeared by 0.1 eV, and their lifetimes, which would smooth peaks and dips, are left out.", "A reflectance is a flat surface's at normal incidence, and the colour is that of its mirror reflection in daylight. They and ε are means over polarisations. The film is free-standing and has that mean ε, and the sunlight is AM1.5G. The sphere is far smaller than the wavelength, and a value for a range is a mean over photon energy. The dip is the lowest clear local minimum from 390 to 750 nm, and its place is only rough.", "Local fields would change ε most for light polarised perpendicular to its layers.", "The lowest plasmon is taken as the first energy at which ε₁ rises through zero with an ε₂ under 2, or under 5 if that zero is sharp. The strongest peak of energy loss can lie far higher. Over 8 eV ε₁ often grazes zero, so the plasmon can be many eV wide, and another zero could have counted. Its energy hasn't been tested against measurement."], "structure": {"origin_choice": 2, "cell": {"a": 3.228, "c": 8.054}, "sites": [["Mo", "2c", 0.25, 0.25, 0.0844], ["Sb", "2c", 0.25, 0.25, 0.6927]], "relaxed_in": "r²SCAN+rVV10", "starting_structure": "a calculated one from the Alexandria database"}, "values": {"unscreened_plasma_energy_of_free_electrons_eV": 4.45, "least_unscreened_plasma_energy_over_polarisations_eV": 1.42, "polarisation_of_plasmon_and_onset": "across c", "lowest_plasmon_eV": 18.88, "interband_onset_eV": null, "reflectance_percent": {"450 nm": 54, "550 nm": 54, "633 nm": 58, "650 nm": 58}, "permittivity_at_633_nm": {"ε1": 9.2, "ε2": 35}, "dip_in_reflectance": {"wavelength_nm": 520, "reflectance_percent": 53}, "interband_ε2": {"0.5 eV": 1.6, "0.75 eV": 6.0, "1 eV": 13, "1.25 eV": 20, "1.5 eV": 29, "2 eV": 33, "3 eV": 24, "5 eV": 14}, "colour_CIELAB": {"L*": 79, "a*": 3, "b*": 1, "C*": 3}, "sunlight_absorbed_by_an_opaque_piece_percent": 44, "daylight_through_a_10_nm_film_percent": 15, "width_of_hyperbolic_range_eV": 0.43, "absorption_of_a_small_sphere_in_water_um2_per_um3": {"400 to 700 nm": 8.2, "700 to 1350 nm": 2.5}, "mean_interband_ε2_from_800_to_2500_nm": 14}, "ground_state": {"method": "r²SCAN+rVV10", "program": "dft", "energy_above_hull_meV_per_atom": 115, "magnetic_order": "none"}, "notes_on_the_results": {"notes": ["The free electrons' plasma energy is 4.45 eV (5.4 across c and 1.4 along c). The plasmon is given for light polarised across c, where the crystal conducts best. That polarisation's ε₁ first rises through zero at 0.81 eV, but with an ε₂ of 12 that is too damped to count as a plasmon. The lowest zero that is sharp, or has little loss, is the plasmon at 18.88 eV.", "Up to 8 eV, the mean ε₂ of the transitions between bands has local peaks of 35 at 1.8 eV and 23 at 4.0 eV. For light polarised across c, the ε₂ of the transitions between bands is already over 1 at 0.3 eV, the lowest energy that is looked at, so no onset is given. A clear window, in which it stays under 1 just above the plasmon, is looked for only where the plasmon lies under 5 eV.", "At 633 nm, by axis, ε is 7.4 + 40i across c and 13 + 23i along c. Depending on the polarisation, it reflects 62% across c and 51% along c, a contrast of 11 points.", "Between 0.5 and 5 eV, a small sphere of it in water absorbs with its most prominent peak at 0.78 eV, where its cross-section for each volume is 5.3 μm² per μm³ and ε is −3.5 + 11i for the polarisation that absorbs most. By 5 eV that cross-section has risen further, to 32. The sphere's plasmon needs ε₁ near −3.5 and a small ε₂.", "From 0.3 eV, the lowest energy that is looked at, to 0.73 eV the crystal is hyperbolic: ε₁ is negative for one polarisation and positive for another, and in both larger in size than ε₂. The loss matters least at 0.48 eV, where ε is −86 + 26i across c and 23 + 4.3i along c. Its upper end is set by the negative ε₁, and just beyond it ε is −9.7 + 11i across c."]}, "run_times": {"this_property": ["r²SCAN+rVV10 single point with independent-particle optics (4 atoms, 726 k-points, 363-point k-mesh for the optics, 65 bands, k·p interpolation between the k-points): 29 s on 4 vCPUs (AMD EPYC)."]}}